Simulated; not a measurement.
{"formula": "MnGeF6", "space_group": "P2_1/c", "property": "magnetic ordering temperature, exchange couplings and magnons", "method": {"name": "r²SCAN+U (U = 1.7 eV on Mn) fit to collinear orders' energies, with a classical Monte Carlo", "program": "The DFT code and UppASD 6.0.2", "known_error": "On oxides and fluorides with a U it was mostly too low, and came within a quarter of the measured ordering temperature for 7 of 9 in our first test but only 1 of 11 in a second, where it gave 0.1 to 2 times the measured one, and it was far too high for a ferromagnetic iodide."}, "notes": ["These values belong to the calculated collinear order, which may well not be the real one, and another order would have others.", "The couplings are from the energies of collinear orders, with the relaxed crystal held. 18 runs were made, in cells of up to 32 atoms. The k-meshes have 24 to 48 points.", "The model leaves out anisotropy, which can hold a collinear order against a small gain.", "The Curie–Weiss temperature is much rougher than an ordering temperature, and can have the wrong sign where couplings compete.", "A coupling's neighbours are the number of such pairs that an atom of its first site has, on average.", "With the same couplings, quantum spins S would have mean-field and Curie–Weiss temperatures (S + 1)/S times as large as these classical ones.", "With a U the couplings and magnons may still be too strong. Classical spins order too low, which can hide that in the temperature.", "The remaining notes are on the crystal's structure and ground state.", "In our tests on five chlorides and bromides, the gap in r²SCAN with a U was up to 1.5 eV too narrow. We have tested no fluoride, whose gap may be several eV too narrow.", "r²SCAN+U can choose the wrong magnetic order, or give one to a crystal that really has none."], "caution": "Some of these results are doubtful; see the notes after them.", "values": {"neel_temperature_K": null, "mean_field_temperature_K": null, "curie_weiss_temperature_K": -13, "model_keeps_the_order": false, "magnon_bandwidth_meV": null, "mean_spins_with_what_they_induce_μB": {"Mn": 5.0}, "chief_couplings": [{"pair": "Mn–Mn", "distance_Å": 5.17, "neighbours": 2, "spins": "parallel", "J_meV": -0.22}, {"pair": "Mn–Mn", "distance_Å": 5.29, "neighbours": 4, "spins": "opposed", "J_meV": -0.26}, {"pair": "Mn–Mn", "distance_Å": 5.31, "neighbours": 4, "spins": "opposed", "J_meV": -0.28}, {"pair": "Mn–Mn", "distance_Å": 5.42, "neighbours": 2, "spins": "parallel", "J_meV": -0.35}, {"pair": "Mn–Mn", "distance_Å": 7.49, "neighbours": 2, "spins": "parallel", "J_meV": 0.01}, {"pair": "Mn–Mn", "distance_Å": 7.51, "neighbours": 2, "spins": "parallel", "J_meV": 0.0}]}, "structure": {"cell": {"a": 5.173, "b": 5.417, "c": 9.096, "beta": 124.39}, "sites": [["Mn", "2a", 0, 0, 0], ["Ge", "2d", 0.5, 0, 0.5], ["F", "4e", 0.163, 0.1773, 0.4468], ["F", "4e", 0.2771, 0.7197, 0.4477], ["F", "4e", 0.3791, 0.0229, 0.2718]], "relaxed_in": "r²SCAN+U (U = 1.7 eV on Mn)", "starting_structure": "a calculated one from the Alexandria database"}, "ground_state": {"method": "r²SCAN+U", "program": "dft", "energy_above_hull_meV_per_atom": 0, "magnetic_order": "antiferromagnetic"}, "notes_on_the_results": {"notes": ["They are fitted to E = −Σ J e·e over pairs of unit vectors, so a positive J favours parallel spins. There are 7 couplings, out to 9.1 Å, which take in those of longer bonds. Of the couplings, 1 is too small to tell from none, and taken as none. The fit has no separate term for 3 bonds within that reach, the shortest at 7.49 Å, so their couplings are either missing or taken in by others. The fit misses the energies by 0.00 meV per spin, where those energies span 2.2 meV per spin.", "All of one atom's couplings add up to: Mn +1.06 meV. In such a sum each counts as positive where it favours this order. In the model, parallel spins lie 2.2 meV per spin above this order, with the structure held.", "Cooled in UppASD, the model ends in another collinear order, 0.04 meV per spin below this order. That gain is 7.9% of the cooled state's energy. In that state the Mn–Mn pairs at 5.31 Å that are opposed in this order have a mean cosine of 0.00, and the Mn–Mn pairs at 5.42 Å that are parallel in this order have a mean cosine of −1.00.", "In a classical Monte Carlo (UppASD) the cooled state orders at 1.7 K, against 4.5 K in mean field. Since that state isn't the collinear order that was calculated, neither of its temperatures is given as a value. In one direction the order has next to no stiffness, so the Monte Carlo's figure depends much on the shape of the sample that was simulated, and isn't given as a value."]}, "run_times": {"this_property": ["r²SCAN+U single point, 17 runs (spin-polarised): from 5 s to 16 s (both of those: 32 atoms, 24 k-points) on 16 vCPUs, summing to 2.6 min.", "r²SCAN+U single point (16 atoms, 48 k-points, spin-polarised): 15 s on 4 vCPUs (Intel Xeon).", "UppASD, classical Heisenberg Monte Carlo temperature scan with the model's ground state (2 spins and 16 couplings per cell, supercells of some thousands of spins): 29 s on 16 vCPUs (AMD EPYC).", "Together these used 51 vCPU-minutes."]}}